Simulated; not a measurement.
{"formula": "Sr2Cu3O5", "space_group": "Cmmm", "property": "barrier to an ion's migration", "of": {"ion": "Sr", "charge": 2, "mechanism": "vacancy", "path": "the easiest"}, "method": {"name": "HSE06 in a supercell, on paths from nudged elastic bands in the learned potential PET-OMat", "program": "The DFT code, with UPET 0.3.1 and ASE 3.30 for the paths", "known_error": "In our tests on 21 barriers of charged defects in insulators, nearly all of them vacancies, HSE06 missed the measured one by 0.16 eV on average and was too low in 17, where r²SCAN missed by 0.13 eV; none of those tests was on a magnet."}, "notes": ["The barrier is the least energy, above the lowest form of one isolated vacancy, at which the hops that were found join into an endless path. The energy to make the vacancy, its binding to other defects, and zero-point motion are left out.", "The supercell has 80 atoms and repeats every 10.5 Å, with the crystal's lattice held. The vacancy is made by removing Sr²⁺, against a uniform background charge, so no polaron goes with it. The lattice is r²SCAN's, and HSE06's own could give another barrier. The potential has no notion of charge, so its own energies may be those of another charge.", "The potential's own figures and the size corrections come from structures that the learned potential PET-OMat relaxed and DFT didn't. The potential was trained on PBE, and has no notion of charge.", "Each energy has its own size correction, for the strain between the defect and its periodic copies, which the potential finds in a cell of 320 atoms. By a sum over point charges, the charge's interaction with its copies makes the barrier too high by about 0.7 eV divided by the static permittivity, which wasn't calculated.", "HSE06 samples the supercell's whole zone with a mesh of 8 k-points.", "The limiting hop is that of DFT's path, and needn't be the one that sets the potential's own barrier.", "The search follows a limited number of forms and hops, and can miss a lower path.", "Fixed settings of the search for hops, unless a run says otherwise: BFGS relaxes the defect's forms to 0.015 eV/Å or for 150 steps, whichever comes first. Each hop is first relaxed halfway along, in up to 5 of the roomiest ways past the atoms in between. Only hops that may bear on a barrier, and a few more, get a band, by one of those ways. Another way gets one only if its middle lies below that band's top, so a lower way can be missed. A band starts with 5 to 9 images between its ends, and has springs of 1 eV/Å² and the improved tangent. FIRE moves it to 0.3 eV/Å or for 25 steps, and then, with its top image climbing and looser limits for the others, to 0.04 eV/Å or for 80 steps. A band that passes a resting place is split there. A top image that hasn't settled is then moved on its own, by BFGS. A hop is given up if its ends relax to other places, if over 0.12 eV/Å is left on its top image, or if an atom jumps over 2.2 Å between images. In a larger cell BFGS relaxes each form and saddle to 0.01 eV/Å or for 110 steps, with a saddle kept from moving along its unstable mode, or along its band if none is found. It counts as lost there if its fastest atom's distance to one of its 4 nearest neighbours changes by over 0.3 Å. Any band still running 120 minutes into the search is stopped, and so is any relaxation at 180 minutes.", "Fixed settings of the denser bands in PET-OMat: up to 12 hops that still have no saddle, and may decide the easiest path or the barrier that was asked for, get such bands from two starts, and keep the lower. Those have 7 to 35 images between their ends, whatever number the run has set, and springs of 5 eV/Å². FIRE moves them whole for up to 250 steps, and only then do their top images climb, by BFGS. They are given up 220 minutes into the search, and in this potential the search's other two limits on time are 180 minutes longer than usual.", "Fixed settings of DFT's correction of a hop: it takes up to 10 quasi-Newton steps, which start from the potential's force constants and move no atom over 0.2 Å. They end once the next is predicted to change the energy by under 0.02 eV, or 0.06 after the last that is allowed, and that change is added. A saddle whose first forces reach 0.15 eV/Å (rms) is also tested by a step off it, if any step is left. HSE06 takes its own such steps after the semilocal functional's, from that one's geometry and force constants wherever it has settled the cell.", "The remaining notes are on the crystal's structure and ground state.", "r²SCAN can choose the wrong magnetic order, or give one to a crystal that really has none."], "caution": "Some of these results are doubtful; see the notes after them.", "structure": {"cell": {"a": 3.916, "b": 19.346, "c": 3.473}, "sites": [["Sr", "4i", 0, 0.1017, 0], ["Cu", "2c", 0.5, 0, 0.5], ["Cu", "4j", 0, 0.3009, 0.5], ["O", "2d", 0, 0, 0.5], ["O", "4j", 0, 0.203, 0.5], ["O", "4j", 0, 0.3998, 0.5]], "relaxed_in": "r²SCAN", "starting_structure": "a calculated one from the Materials Project"}, "values": {"barrier_eV": 2.66, "path_crosses_the_crystal": "along c", "hops_calculated_in_DFT": [{"between": "two Sr sites", "length_Å": 3.47, "direction": "along c", "saddle_above_the_lowest_form_eV": 2.66}, {"between": "two Sr sites", "length_Å": 3.92, "direction": "along a", "saddle_above_the_lowest_form_eV": 2.74}], "neighbours_of_the_moving_ion": {"at_the_limiting_saddle": "4 O at 2.20 to 2.25 Å and 4 Cu at 2.84 Å", "nearest_other_atom_there": "Cu at 4.01 Å", "nearest_O_there_had_they_not_moved": "1.93 to 2.00 Å", "nearest_O_when_it_is_on_its_lattice_site": "8 at 2.62 Å"}, "size_correction_in_the_barrier_eV": -0.03, "by_the_learned_potential_alone": {"barrier_eV": 2.38, "energies_along_the_limiting_hop_without_size_correction_eV": [0.0, 0.57, 1.89, 2.61, 1.75, 0.47, 0.0], "limiting_hop_bows_by_Å": 0.0}}, "ground_state": {"method": "r²SCAN", "program": "dft", "energy_above_hull_meV_per_atom": 7, "magnetic_order": "antiferromagnetic"}, "notes_on_the_results": {"notes": ["For comparison, r²SCAN by the DFT code puts the limiting saddle 2.72 eV above the same form of the vacancy, with the same correction for the cell's size, where HSE06 has 2.66.", "The supercell's net moment is 0.0 μB with the vacancy at rest, and 0.0 at the saddle. Each was started from one pattern of spins, and other states of the spins or orbitals, which weren't searched, could shift the barrier.", "On the vacancy as r²SCAN had relaxed it, HSE06 found forces of 0.10 eV/Å (rms), and took 1 step, which moved atoms by up to 0.07 Å. On the saddle as r²SCAN had relaxed it, HSE06 found forces of 0.13 eV/Å (rms), and took 1 step, which moved atoms by up to 0.09 Å.", "Of 7 candidate hops, the potential has a finished band for 4. The search dropped 3 of the 7 beforehand, for lying over about 5 eV halfway or for sliding to another resting place. With no correction for the cell's size, it has the limiting hop's top at 2.61 eV. The lowest hops that this calculation left to the potential are one of 3.93 Å along b, with its top at 2.51 eV; one of 6.06 Å in the ab plane, at 3.96 eV.", "HSE06's barrier was sought only for the easiest path. In the semilocal functional, the easiest path takes 2.55 eV, and joining hops into one network in all three directions takes 4.01 eV, by a calculation that rests partly on structures which only the potential relaxed. The search tries no hop longer than 6.3 Å, and the 4.01 eV hop is nearly that long, so it may have missed a lower path.", "To the potential this lattice is squeezed, with a mean pressure of 3.8 GPa, which can shift its own values. PET-OMat takes no spins as input, and learned mostly from parallel ones.", "In the supercell the potential has 2.53 eV for the saddle that limits its own easiest path, and on the same structures, with no atom moved, a second potential, MACE-MPA-0, has 2.32 eV.", "The remaining notes are on the crystal's structure and ground state.", "Learned potentials relaxed some other structures of this formula and put them higher, and DFT didn't calculate them, so one may still be lower.", "Without a U, the gap in r²SCAN of a compound with moments on an open d shell can be several times too narrow."]}, "run_times": {"this_property": ["PBEsol+U single point, 2 runs (20 atoms, 16 k-points, spin-polarised): 6 to 8 s each on 4 vCPUs.", "PBEsol+U search for the lowest filling of the orbitals (20 atoms, 16 k-points, spin-polarised, light settings): 10 s on 4 vCPUs (AMD EPYC 9R45).", "HSE06 single point, 2 runs (20 atoms, 12 k-points, spin-polarised): 2.0 to 2.3 min each on 16 vCPUs (AMD EPYC).", "HSE06 single point, 7 runs (79 atoms, 8 k-points, spin-polarised, charged cell): 52 to 63 min each on 32 vCPUs (AMD EPYC), summing to 6.7 h.", "r²SCAN single point (20 atoms, 12 k-points, spin-polarised): 12 s on 4 vCPUs (AMD EPYC).", "r²SCAN single point, 9 runs (79 atoms, 8 k-points, spin-polarised, charged cell): 56 s to 1.8 min each on 16 vCPUs (AMD EPYC), summing to 10 min.", "The learned potential PET-OMat, relaxations and nudged elastic bands for a vacancy's hops, then single points of the smaller cell in MACE-MPA-0 (79 atoms, at least 4 paths, minima and saddles relaxed again with 319 atoms): 95 s on 16 vCPUs (Intel Xeon).", "The learned potential PET-OMat, finite-difference Hessian to precondition DFT's steps, 3 runs (79 atoms): 50 to 80 s each on 4 vCPUs, summing to 3.0 min.", "Together these used 219 vCPU-hours."]}}